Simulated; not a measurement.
{"formula": "Sr3Rh7Cu2", "space_group": "R-3m", "property": "plasma frequency and Fermi velocity", "method": {"name": "r²SCAN", "program": "The DFT code and BoltzTraP2 26.3.1", "known_error": "In our tests on 28 metals, its plasma frequencies missed the measured ones by 13% in the median and were mostly too high, most of all in the magnets Fe and FeSn, at 1.7 and 2.6 times the measured."}, "notes": ["BoltzTraP2 interpolated the bands from 290 irreducible k-points. The sums over the Fermi surface are at 300 K, without spin–orbit coupling. The plasma frequency is Drude's, unscreened. All electrons are taken to have one mean free path λ, which isn't calculated. Correlations that make electrons heavier are left out.", "These are the figures of the magnetic order that is given, and can change much with that order."], "caution": "The crystal's structure or ground state is in some doubt; see the notes after the results.", "structure": {"cell": {"a": 5.363, "c": 25.723}, "sites": [["Sr", "3a", 0, 0, 0], ["Sr", "6c", 0, 0, 0.1401], ["Rh", "3b", 0, 0, 0.5], ["Rh", "18h", 0.1658, 0.8342, 0.2536], ["Cu", "6c", 0, 0, 0.3338]], "relaxed_in": "r²SCAN", "starting_structure": "a calculated one from the Alexandria database"}, "values": {"plasma_frequency_eV": 3.49, "rms_fermi_velocity_1e5_m_per_s": 3.43, "resistivity_times_mean_free_path_1e-16_ohm_m2": 14.6, "lowest_plasma_frequency_eV": 2.61, "highest_plasma_frequency_eV": 3.85, "resistivity_times_mean_free_path_along_best_axis_1e-16_ohm_m2": 12.4, "resistivity_times_mean_free_path_along_worst_axis_1e-16_ohm_m2": 22.4}, "ground_state": {"method": "r²SCAN", "program": "dft", "energy_above_hull_meV_per_atom": 9, "magnetic_order": "antiferromagnetic", "kind_of_order_is_decided_in_this_method": false}, "notes_on_the_results": {"notes": ["The plasma frequency is 3.85 eV in the ab plane and 2.61 along c, with a root mean square of 3.49. On their own k-mesh, these sums have 0.71 states per eV and atom at the Fermi level.", "The resistivity times λ is 12.4 × 10⁻¹⁶ Ω m² in the ab plane and 22.4 along c, with a harmonic mean of 14.6.", "The remaining notes are on the crystal's structure and ground state.", "The magnetic order is undecided, since the lowest states are too close to rank with confidence. DFT often gives a metal weak moments that the real one lacks, so this one's may not be real.", "The ground state leaves out spin–orbit coupling, which is strong on Rh, and can change or remove the moments, and with them the order and any gap."]}, "run_times": {"this_property": ["r²SCAN single point with band energies, 5 runs (12 atoms, 500 k-points, spin-polarised): from 35 s (bands at 48 k-points) to 98 s (bands at 320 k-points) on 16 vCPUs (AMD EPYC), summing to 5.8 min.", "BoltzTraP2, band interpolation and Boltzmann transport, 3 runs (12 atoms): from 8 s (26 bands, 48 irreducible k-points) to 9 s (26 bands, 290 irreducible k-points) on 4 vCPUs (AMD EPYC), summing to 25 s.", "Together these used 94 vCPU-minutes."]}}